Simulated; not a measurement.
{"formula": "NaInO2", "space_group": "R-3m", "property": "relaxed structure and ground state", "method": {"name": "SCAN", "program": "VASP 6.6.1", "in_general": "The crystal is relaxed with density functional theory in VASP, a plane-wave PAW code, using SCAN, a meta-GGA functional, with spin. DFT starts from a learned potential's guess (PET-MAD or PET-OMat) where that lies near the starting structure, and from the starting structure too where the guess goes far. A few collinear magnetic orders are tried wherever a moment survives, and the relaxation keeps the starting symmetry unless such an order lowers it. All this is at 0 K, for perfectly ordered crystals, without zero-point energy, spin–orbit coupling, a Hubbard U or long-range dispersion forces. VASP gives the energies, forces and stresses, and our own optimiser moves the atoms and the cell, with the stress corrected for the finite cutoff."}, "structure": {"cell": {"a": 3.233, "c": 16.208}, "sites": [["Na", "3a", 0, 0, 0], ["In", "3b", 0, 0, 0.5], ["O", "6c", 0, 0, 0.2386]], "relaxed_in": "SCAN", "starting_structure": "a calculated one from the Materials Project", "before_relaxation": {"space_group": "R-3m", "cell": {"a": 3.246, "c": 16.278}, "sites": [["Na", "3a", 0, 0, 0], ["In", "3b", 0, 0, 0.5], ["O", "6c", 0, 0, 0.2384]]}}, "values": {"volume_Å3_per_atom": 12.23, "density_g_per_cm3": 5.77, "formation_energy_eV_per_atom": -1.887, "band_gap_eV": 2.68, "least_direct_gap_eV": 2.76, "magnetic_order": "none"}, "notes_on_the_results": {"notes": ["Relaxed NaInO₂: space group R-3m, 4 atoms in the primitive cell, 12.23 Å³ per atom, 5.77 g/cm³", "Neighbours: Na has 6 O at 2.42 Å [NaO₆ octahedron, angles 84 to 96°]. In has 6 O at 2.20 Å [InO₆ octahedron, angles 85 to 95°]. O has 3 In at 2.20 Å and 3 Na at 2.42 Å. The shortest Na–Na distance is 3.23 Å, In–In 3.23 Å and Na–In 3.28 Å.", "Formation energy: −1.887 eV per atom, from bcc Na (space group Im-3m), tetragonal In (space group I4/mmm) and O₂ molecules.", "Magnetism: no moments survive from a start with parallel spins.", "Band gap (SCAN): 2.68 eV, indirect, from the zone-boundary point k = (0, 0, 1.5) to Γ. The least direct gap is 2.76 eV, at Γ. Here k is in the reciprocal axes of the conventional cell."]}, "run_times": {"this_calculation": ["VASP, SCAN single point, 2 runs (4 atoms): 66 s (108 k-points, spin-polarised, light settings) and 89 s (500 k-points) on 4 vCPUs (AMD EPYC).", "The learned potential PET-OMat, finite-difference Hessian to precondition DFT's relaxation (4 atoms): 9 s on 4 vCPUs (AMD EPYC).", "VASP, SCAN relaxation (4 atoms, 108 k-points, 3 steps): 2.3 min on 4 vCPUs (AMD EPYC).", "VASP, SCAN single point with band energies (4 atoms, 196 k-points, bands at 169 k-points): 3.9 min on 4 vCPUs (AMD EPYC).", "Together these used 36 vCPU-minutes."]}}